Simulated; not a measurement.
{"formula": "MnF3", "space_group": "C2/c", "property": "Bader charges", "method": {"name": "r²SCAN+U (U = 1.7 eV on Mn), with Bader's analysis of the density", "program": "our DFT code", "known_error": "In our tests on over 100 crystals, our DFT code's and VASP's mean charges of an element differed by 0.01 e in the median, and by about 0.3 e at most, in perchlorates, where our DFT code's match a calculation with all the electrons."}, "notes": ["A Bader charge is not an oxidation state: in a salt it's usually smaller, and in an alloy it also counts how the atoms share the space.", "Our own script averages the atoms' charges, and gives any maximum of the density on a bond between two like atoms of a non-metal or metalloid to those atoms.", "The remaining notes are on the crystal's structure and ground state.", "In our tests on five chlorides and bromides, the gap in r²SCAN with a U was up to 1.5 eV too narrow. We have tested no fluoride, whose gap may be several eV too narrow.", "r²SCAN+U can choose the wrong magnetic order, or give one to a crystal that really has none."], "structure": {"cell": {"a": 8.902, "b": 5.048, "c": 5.514, "beta": 125.23}, "sites": [["Mn", "4c", 0.25, 0.25, 0], ["F", "4e", 0, 0.6304, 0.25], ["F", "8f", 0.1929, 0.0378, 0.2606]], "relaxed_in": "r²SCAN+U (U = 1.7 eV on Mn)", "starting_structure": "a measured one from the Crystallography Open Database"}, "values": {"mean_charges_e": {"Mn": 2.09, "F": -0.7}, "mean_basin_volumes_Å3": {"Mn": 7.5, "F": 14.3}}, "ground_state": {"method": "r²SCAN+U", "program": "our DFT code", "energy_above_hull_meV_per_atom": 0, "magnetic_order": "ferromagnetic"}, "run_times": {"this_property": ["Our DFT code, r²SCAN+U single point with Bader charges (8 atoms, 384 k-points, spin-polarised): 15 s on 16 vCPUs (AMD EPYC)."]}}